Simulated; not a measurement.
{"formula": "ZnSnAs2", "space_group": "I-42d", "property": "relaxed structure and ground state", "method": {"name": "AM05", "program": "VASP 6.6.1", "in_general": "The crystal is relaxed with density functional theory in VASP, a plane-wave PAW code, using AM05, a GGA functional, with spin. DFT starts from a learned potential's guess (PET-MAD or PET-OMat) where that lies near the starting structure, and from the starting structure too where the guess goes far. A few collinear magnetic orders are tried wherever a moment survives, and the relaxation keeps the starting symmetry unless such an order lowers it. All this is at 0 K, for perfectly ordered crystals, without zero-point energy, spin–orbit coupling, a Hubbard U or long-range dispersion forces. VASP gives the energies, forces and stresses, and our own optimiser moves the atoms and the cell, with the stress corrected for the finite cutoff."}, "structure": {"cell": {"a": 5.852, "c": 11.759}, "sites": [["Zn", "4a", 0, 0, 0], ["Sn", "4b", 0, 0, 0.5], ["As", "8d", 0.2251, 0.25, 0.125]], "relaxed_in": "AM05", "starting_structure": "a measured one from the Crystallography Open Database", "before_relaxation": {"space_group": "I-42d", "cell": {"a": 5.851, "c": 11.702}, "sites": [["Zn", "4a", 0, 0, 0], ["Sn", "4b", 0, 0, 0.5], ["As", "8d", 0.237, 0.25, 0.125]]}}, "values": {"volume_Å3_per_atom": 25.17, "density_g_per_cm3": 5.51, "formation_energy_eV_per_atom": -0.162, "band_gap_eV": 0.0, "magnetic_order": "none"}, "measured": ["Measured at an unlisted temperature: a = 5.851 Å and c = 11.702 Å (Pfister, Acta Crystallographica 16, 153, 1963; COD 2310651). The relaxed volume is 0.5% larger. In the measured cell, the relaxed fractional coordinates put every atom within 0.07 Å of its measured place."], "notes_on_the_results": {"notes": ["Relaxed ZnSnAs₂: space group I-42d, 8 atoms in the primitive cell, 25.17 Å³ per atom, 5.51 g/cm³", "Neighbours: Zn has 4 As at 2.46 Å [ZnAs₄ tetrahedron]. Sn has 4 As at 2.62 Å [SnAs₄ tetrahedron]. As has 2 Zn at 2.46 Å and 2 Sn at 2.62 Å.", "Formation energy: −0.162 eV per atom, from hcp Zn (space group P6_3/mmc), grey Sn (space group Fd-3m) and grey As (space group R-3m).", "Magnetism: no moments survive from a start with parallel spins.", "Band gap (AM05): none, or under 0.05 eV, as the valence and conduction bands touch or nearly do. The density of states at the Fermi level, averaged over about 0.1 eV, is under 0.02 per eV per atom."]}, "run_times": {"this_calculation": ["VASP, AM05 single point, 2 runs (8 atoms): 40 s (32 k-points, spin-polarised, light settings) and 57 s (245 k-points) on 16 vCPUs (AMD EPYC).", "The learned potential PET-OMat, finite-difference Hessian to precondition DFT's relaxation (8 atoms): 10 s on 4 vCPUs (AMD EPYC).", "VASP, AM05 relaxation (8 atoms, 5×5×5 k-mesh, 3 steps): 2.0 min on 16 vCPUs (AMD EPYC).", "VASP, AM05 single point with band energies (8 atoms, 245 k-points, bands at 256 k-points): 4.8 min on 16 vCPUs (AMD EPYC).", "Together these used 2.3 vCPU-hours."]}}